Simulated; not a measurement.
{"formula": "Sr2EuS3", "space_group": "P-3m1", "property": "band gap", "method": {"name": "HSE06, without phonons or spin–orbit coupling", "program": "our DFT code", "known_error": "In our tests on three rock-salt chalcogenides of divalent europium, HSE06's gap was 1 to 1.5 eV narrower than the measured one, and we have no test on its other compounds."}, "notes": ["The least direct gap is taken within one spin.", "With divalent europium this gap depends on the code: VASP's is usually about 0.3 eV narrower than our DFT code's.", "HSE06 with spin–orbit coupling isn't set up here for magnets.", "The remaining notes are on the crystal's structure and ground state.", "r²SCAN can make the volume of a compound of divalent Eu 5% too small."], "caution": "The crystal's structure or ground state is in some doubt; see the notes after the results.", "structure": {"cell": {"a": 4.214, "c": 10.342}, "sites": [["Sr", "2d", "1/3", "2/3", 0.3316], ["Eu", "1a", 0, 0, 0], ["S", "1b", 0, 0, 0.5], ["S", "2d", "1/3", "2/3", 0.8386]], "relaxed_in": "r²SCAN+rVV10", "starting_structure": "a calculated one from the Open Quantum Materials Database"}, "values": {"band_gap_eV": 1.29, "gap_type": "indirect", "valence_top_at": "Γ", "conduction_bottom_at": "M", "least_direct_gap_eV": 1.4, "least_direct_gap_at": "M", "band_gap_with_spin_orbit_eV": null}, "ground_state": {"method": "r²SCAN+rVV10", "program": "our DFT code", "energy_above_hull_meV_per_atom": 12, "band_gap_eV": 0.0, "magnetic_order": "ferromagnetic", "kind_of_order_is_decided_in_this_method": false}, "notes_on_the_results": {"notes": ["Both edges belong to the majority spin.", "The structure was relaxed as a metal's, since r²SCAN+rVV10 leaves it no gap.", "The remaining notes are on the crystal's structure and ground state.", "The magnetic order is undecided, since the lowest states are too close to rank with confidence.", "r²SCAN puts europium's filled 4f states too high, which often closes a gap, and then makes its magnetic order unreliable. In that functional the crystal's electrons nearly fill whole bands, so the real one may well be a semiconductor.", "r²SCAN+rVV10 can choose the wrong magnetic order in a metal."]}, "run_times": {"this_property": ["Our DFT code, HSE06 single point with band energies (6 atoms, 144 k-points, bands at 6 k-points, spin-polarised): 79 s on 16 vCPUs (Intel Xeon)."]}}